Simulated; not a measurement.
{"formula": "Sc3Ge2S", "space_group": "Immm", "property": "electron–phonon coupling and superconductivity", "method": {"name": "Harmonic phonons and their coupling to the electrons by linear response in r²SCAN, without spin–orbit coupling, and then the isotropic Eliashberg equations, with an assumed μ* of 0.13, the conventional value (arXiv:cond-mat/9604124), which we take at the phonons' root mean square energy", "program": "dft", "known_error": "In our tests on 39 superconductors it gave 0.3 to 5.5 times the measured transition temperature, and typically 1.3 times, on 20 its λ was typically 1.5 times the value inferred from experiment, and a few metals that hardly superconduct, or don't, got transitions of up to 12 K."}, "notes": ["The mesh of phonons stands for a supercell 11 Å wide. The electrons' smearing of 0.4 eV, with which the phonons were calculated, can hide a weak charge-density wave. For the sums over the Fermi surface, the phonons and their coupling were interpolated onto a much denser mesh.", "A transition temperature of zero means that none was found down to 0.1 K."], "caution": "Some of these results are doubtful; see the notes after them.", "values": {"electron_phonon_coupling_lambda": 0.33, "lambda_by_the_element_that_moves": {"Sc": 0.16, "Ge": 0.13, "S": 0.04}, "three_lowest_branches_share_of_lambda_percent": 32, "most_strongly_coupled_share_of_the_zone_that_gives_half_of_lambda_percent": 32, "superconducting_temperature_K": 0.0, "superconducting_temperature_at_other_mu_star_K": {"0.10": 0.18, "0.16": 0}, "superconducting_temperature_anisotropic_K": 0.0, "sommerfeld_coefficient_with_phonon_enhancement_mJ_per_K2_per_mol_of_formula_units": 7.5, "states_of_both_spins_at_fermi_level_per_eV_per_atom": 0.4, "plasma_energy_eV": 3.7, "root_mean_square_fermi_speed_1e6_m_per_s": 0.51, "coupling_weighted_logarithmic_mean_phonon_energy_meV": 17, "coupling_weighted_root_mean_square_phonon_energy_meV": 22, "lambda_times_mean_square_phonon_energy_meV2": 160, "phonon_energy_below_which_half_of_lambda_lies_meV": 19, "highest_phonon_energy_meV": 35}, "structure": {"cell": {"a": 3.659, "b": 5.446, "c": 11.955}, "sites": [["Sc", "2a", 0, 0, 0], ["Sc", "4i", 0, 0, 0.3397], ["Ge", "4j", 0.5, 0, 0.1677], ["S", "2d", 0.5, 0, 0.5]], "relaxed_in": "r²SCAN", "starting_structure": "a calculated one from the Alexandria database"}, "ground_state": {"method": "r²SCAN", "program": "dft", "energy_above_hull_meV_per_atom": 81, "magnetic_order": "none"}, "notes_on_the_results": {"notes": ["With an eighth of the points on the mesh for the Fermi surface, λ comes out within 1%. The full mesh's density of states is within 3% of the converged one. The phonons' own mesh wasn't refined. The phonons were calculated directly at none of the wavevectors that would double the primitive cell, so an instability there could be missed."]}, "run_times": {"this_property": ["r²SCAN single point, 2 runs (6 atoms): 4 s (96 k-points) and 10 s (960 k-points) on 4 vCPUs (Intel Xeon 6975P-C).", "r²SCAN relaxation (6 atoms, 320 k-points, 7 steps): 13 s on 4 vCPUs (AMD EPYC 9R45).", "r²SCAN DFPT electron–phonon coupling with its ground state, Boltzmann resistivity and Eliashberg equations (6 atoms, 243 k-points, 9-point q-mesh, 4,608-point fine k- and q-mesh): 27 min on 16 vCPUs (AMD EPYC).", "Together these used 7.4 vCPU-hours."]}}